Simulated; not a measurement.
{"formula": "MgPd15Sb4", "space_group": "P4/mmm", "property": "relaxed structure and formation energy", "method": {"name": "r²SCAN", "program": "dft", "known_error": "On compounds other than oxides and halides in our tests, it missed measured formation enthalpies by 0.06 eV per atom and volumes by 1.6% on average. Its competing phases and elements may have used any of our builds. Put on one zero, their energies agreed within 0.13 meV per atom in nine of ten, but about one magnetic run in fifty ended in another state."}, "notes": ["A learned potential took the relaxation's first steps, and DFT finished it. No distortion of lower symmetry was looked for, except any that an order of spins or orbitals brings, so the crystal may be unstable against one.", "The values with spin–orbit coupling rest on a further run, with no atom moved. All the others leave it out.", "The hull is built from a list of measured and predicted phases of these elements, in the same method. Most of those were relaxed by a learned potential and then loosely by DFT, which in a few left the potential's cell as it was.", "In our tests the cohesive energies of 22 transition metals missed by 0.4 eV per atom on average, and a compound carries its elements' errors in proportion.", "The states at the Fermi level are averaged over about 0.1 eV.", "A label such as Pd1 counts that element's sites, in the structure's order.", "The formation energy is relative to hcp Mg, fcc Pd (ferromagnetic in r²SCAN, unlike the real metal; the moments lower that metal by about 10 meV per Pd atom) and rhombohedral Sb.", "Our list of phases has no other structure of this formula, so none was compared."], "structure": {"cell": {"a": 4.015, "c": 19.908}, "sites": [["Mg", "1a", 0, 0, 0], ["Pd", "1c", 0.5, 0.5, 0], ["Pd", "2e", 0, 0.5, 0.5], ["Pd", "2h", 0.5, 0.5, 0.2013], ["Pd", "2h", 0.5, 0.5, 0.4002], ["Pd", "4i", 0, 0.5, 0.0981], ["Pd", "4i", 0, 0.5, 0.2993], ["Sb", "2g", 0, 0, 0.1911], ["Sb", "2g", 0, 0, 0.3975]], "relaxed_in": "r²SCAN", "before_relaxation": {"source": "a calculated one from the Alexandria database", "space_group": "P4/mmm", "cell": {"a": 4.044, "c": 20.132}, "sites": [["Mg", "1a", 0, 0, 0], ["Pd", "1c", 0.5, 0.5, 0], ["Pd", "2e", 0, 0.5, 0.5], ["Pd", "2h", 0.5, 0.5, 0.2018], ["Pd", "2h", 0.5, 0.5, 0.4004], ["Pd", "4i", 0, 0.5, 0.0984], ["Pd", "4i", 0, 0.5, 0.2996], ["Sb", "2g", 0, 0, 0.1915], ["Sb", "2g", 0, 0, 0.3978]]}}, "values": {"formation_energy_eV_per_atom": -0.403, "energy_above_hull_meV_per_atom": 35, "cohesive_energy_eV_per_atom": 4.07, "band_gap_eV": 0.0, "states_at_fermi_level_per_eV_per_atom": 0.41, "unenhanced_sommerfeld_coefficient_mJ_per_K2_per_mol_of_atoms": 0.96, "density_g_per_cm3": 10.9, "volume_Å3_per_atom": 16.05, "magnetic_order": "none", "formation_energy_with_spin_orbit_eV_per_atom": -0.397, "band_gap_with_spin_orbit_eV": 0.0, "states_at_fermi_level_with_spin_orbit_per_eV_per_atom": 0.41, "dimensions_of_bonding": 3, "is_polar": false, "nearest_neighbours_Å": {"Pd–Sb": 2.73, "Mg–Pd": 2.8, "Pd–Pd": 2.8}, "neighbours": {"Mg": "12 Pd (8 at 2.80 and 4 at 2.84 Å) [cuboctahedron]", "Pd1": "8 Pd at 2.80 Å and 4 Mg at 2.84 Å [cuboctahedron]", "Pd2, Pd3, Pd4 and Pd6": "8 Pd at 2.80 to 2.87 Å and 4 Sb at 2.80 to 2.95 Å [cuboctahedron]", "Pd5": "2 Sb at 2.73 Å, 2 Mg at 2.80 Å and 8 Pd (2 at 2.80, 4 at 2.84 and 2 at 2.87 Å)", "Sb1 and Sb2": "12 Pd at 2.73 to 2.95 Å [cuboctahedron]"}, "shortest_distances_of_other_pairs_Å": {"Mg–Sb": 3.8}, "lowest_mixture_of_other_formulas": [{"formula": "Pd20Sb7", "space_group": "R-3", "share_of_atoms": 0.45, "formation_energy_eV_per_atom": -0.439, "structure_is_from": "the Materials Project"}, {"formula": "MgPd5Sb", "space_group": "P4/mmm", "share_of_atoms": 0.35, "formation_energy_eV_per_atom": -0.508, "structure_is_by_analogy": true}, {"formula": "Pd5Sb", "space_group": "C2/m", "share_of_atoms": 0.2, "formation_energy_eV_per_atom": -0.315, "structure_is_by_analogy": true}], "energy_above_that_mixture_meV_per_atom": 35}, "notes_on_the_results": {"notes": ["The relaxed crystal is itself among the listed phases, one from Alexandria.", "No lower state came from starting with parallel spins."]}, "run_times": {"relaxation_and_ground_state": ["The learned potential PET-MAD, first guess at the structure, which DFT may not use (20 atoms): 15 s on 4 vCPUs (AMD EPYC).", "r²SCAN single point, 4 runs (20 atoms): from 22 s (98 k-points, light settings) to 41 s (98 k-points, spin-polarised, light settings) on 4 vCPUs (Intel Xeon), summing to 2.0 min.", "r²SCAN single point (20 atoms, 676 k-points): 24 s on 16 vCPUs (Intel Xeon).", "r²SCAN relaxation (20 atoms, 128 k-points, 5 steps): 12 s on 16 vCPUs (Intel Xeon).", "r²SCAN single point with band energies (20 atoms, 144 k-points, bands at 96 k-points): 20 s on 16 vCPUs (Intel Xeon).", "r²SCAN single point with density of states (20 atoms, 50 k-points, 400-point k-mesh for the density of states): 13 s on 16 vCPUs (Intel Xeon).", "r²SCAN+SOC single point with density of states (20 atoms, 50 k-points, 400-point k-mesh for the density of states): 44 s on 16 vCPUs (Intel Xeon).", "Together these used 39 vCPU-minutes."]}}